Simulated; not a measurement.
{"film": "amorphous In–Ta oxide (In:Ta = 5:1)", "defect": "one added H", "series": "Added H atoms in amorphous In–Ta oxide (In:Ta = 5:1), from site to site", "method": "Plane-wave PAW DFT in our DFT code, at the one k-point (¼, ¼, ¼) and at the film's own fixed lattice. r²SCAN found the structures, with the middle of a smooth cutoff at 330 eV in the searches and then at 540 eV. HSE06, DD-PBE0 and HISS are single points at those structures, at 510 eV. DD-PBE0 has 1/ε∞ = 0.243 of exact exchange, by the film's calculated ε∞, and HISS is a double range-separated hybrid. An even number of electrons was relaxed without spin, and then tested for a lower magnetic state in r²SCAN, but in the hybrids' single points only at saddles with a narrow gap, and where Ta has about a fifth or more of r²SCAN's highest filled level. \"HSE06, relaxed\" is no single point, but has each structure converged again in HSE06. At each charge DFT relaxed starting structures about the site, and for a full shell that stayed there a learned potential proposed more. The lowest form at the site was taken, which needn't be the lowest in the cell. Where hops were searched, it then settled, step by step, into any lower minimum that it reaches with its electrons kept, either over less than 0.2 eV or, if that minimum is no hop away, by a way no higher than its lowest hop. Values are for the settled form unless they say otherwise. No search was made for single electrons on one or two Ta ions, which r²SCAN may not hold. H was searched throughout one sphere, of radius 3.5 Å about an O, so its forms lie at different places. At +1 it's a hydroxyl. At −1 it was searched as H⁻ on metal, and separately as a hydroxyl beside two electrons that metals trap within 4.2 Å of the H, and a level takes the lower of those in each method unless it says otherwise. That second search mostly began by drawing two metals together as the O between them made way, or by making room for a lone pair on any Sn, Sb or Ge. It had no learned potential, hops or settling, so how fast its form arises is unknown, and charge 0 wasn't started from it. A formation energy has the Fermi level at the conduction edge, counts O from ½O₂ and H from ½H₂ at rest, and has Kumagai and Oba's correction for a charge's images. A level (q/q′) is the Fermi level at which those charges tie. Levels are counted from the same method's conduction edge in the perfect cell, with its atoms at rest, so a negative one is in the gap and a positive one in the band. That edge is at Γ, from a 2×2×2 mesh. Electrons that spread over more than a quarter of the atoms are the band's, and give no value. Atoms' shares and charges, lengths and harmonic wavenumbers are r²SCAN's. A free energy adds the ideal gas and three modes for each atom that comes or goes, and no other change in the film's vibrations or edges. To see whether the glass itself had relaxed, each full shell's form was undone, with any missing O put back in the best of up to 25 holes. A form one hop away wasn't, and may include such a gain. It's the end of one of the lowest few hops, and others may end lower. A metal counts as bonded to O and to H within 2.65 and 2.45 Å for In and 2.6 and 2.3 Å for Ta. A bond to O is broken or made if it passes that by 0.15 Å on both sides. Coordinates are in Å from the O, the vacant site, the H or the middle of two H.", "film's_making": "The film is modelled by 6 cubic and periodic cells of 160 atoms, with no surface and no hydrogen of their own. They're fully oxidised (In at +3, Ta at +5), so no cation dopes them, and they have no carriers. A learned potential cooled each from a melt, at 30 K/ps from 1,900 to 700 K, at no pressure. Its cations began mixed at random, and cells so small can't show whether they would separate. r²SCAN relaxed the cells to zero pressure, though a cube keeps a shear stress, mostly of 1 to 2 GPa, and aged them: it put a vacancy (neutral, and +2) or a proton at each O, or a hydride beside each metal atom, relaxed, undid that and relaxed again, and kept forms that were over 0.04 eV lower with no O–O or metal–metal bond. A wider search can still find lower ones. A sputtered or ALD film isn't made so, and its structure may differ.", "known_errors": "A random sample of defects was repeated, across some tens of amorphous oxides of In or Sn with various other cations. At the same structures, 34 r²SCAN levels differed in VASP by 0.03 eV, and 70 formation energies by 0.05 (root mean squares; 2 and 4% of the gap). From each method's conduction edge, 136 levels lay on average 0.53 eV higher in r²SCAN than in the RPA with G₀W₀'s edge, and 0.38 higher in HSE06 (20 and 14% of G₀W₀'s gap). DD-PBE0's and HISS's differed from the RPA's by 2 and 4% of it (root mean squares), though their gaps are 19 and 23% wider. None of those was a one-electron level, or that of a hydroxyl's own search. At 16 sites in ten oxides with other cations than In, Ga and Zn, about 50% more starts were added to r²SCAN's search for a hydroxyl at −1. Fourteen kept their energy within 0.05 eV. One came out 0.09 eV higher, and one 0.74 lower, which lowers its level by about a third of r²SCAN's gap. The following tests are of the same methods in amorphous In–Ga–Zn oxides. At 34 sites r²SCAN's search was repeated with twice the effort and another seed. Of their 60 forms, 49 kept their energy within 0.05 eV. Seven came out lower, by up to 0.4 eV (about 30% of r²SCAN's gap), and four higher, by up to 0.75. Forms in five compositions were relaxed again in cells eight times as large, in r²SCAN at the lower cutoff and with no new search. Some bare vacancies then gave their electrons to the band, and fell by 0.4 to 1.5 eV (30% of r²SCAN's gap or more), so the small cell can hold forms that a film wouldn't. They were all three neutral ones whose filled level lay within 0.3 eV of the conduction edge, three of 13 from there to 0.7, and seven of nine at +1 within 0.6, but none of 13 deeper forms. With electrons kept at the defect, 39 levels moved by 0.05 eV (root mean square; 4% of that gap), and 81 formation energies by 0.06, but 20 others, in which more than five atoms move over 0.5 Å, by 0.18 (15%). Those tests were made before the hydroxyl was searched at −1. With about twice the starts its energy stayed within 0.05 eV at 17 of 24 sites, fell at six, by up to 0.3 eV (about 25% of r²SCAN's gap), and rose at one, by 0.4. A site then also starts from the whole cell's other minima, which lowered about one in eight, by a median of 0.3 eV and up to 1.2. Others may be missed by as much. In cells eight times as large, 20 forms with two electrons trapped beside one H were relaxed again too. Five of the nine whose filled level lay over r²SCAN's conduction edge or within 0.3 eV of it gave them to the band, but none of 11 deeper ones. With their electrons kept, their levels moved by 0.05 eV (root mean square; 3% of r²SCAN's gap). With the hydroxyl, 13 r²SCAN levels differed in VASP by 0.02 eV (2% of the gap), and 11 lay on average 0.57 eV over the RPA's, HSE06's 0.36 over, DD-PBE0's 0.04 under and HISS's 0.06 over (19, 12, 1 and 2% of G₀W₀'s gap). The correction for images puts its whole charge at the H, which by a model of two point charges lowers its level by about 0.02 eV.", "lab_check": "Nothing that this method gives for defects in this film has been checked against measurements. Against six measured amorphous oxides with Sn or Mg, HSE06's gaps were on average 31% too narrow, and HISS's and DD-PBE0's 12 and 15% off (root mean squares). What follows is of the same method in oxides of In, Ga and Zn alone. We found no measured thermodynamic level or formation energy of this defect in an amorphous film, so those and their trends with composition are unchecked. r²SCAN and HSE06 make H a shallow donor in crystalline ZnO, In₂O₃ and β-Ga₂O₃, as H or muonium is observed to be, while DD-PBE0 and HISS put its (+1/−1) level 0.3 eV under β-Ga₂O₃'s conduction edge. In dense amorphous InGaZnO₄ each method makes the lowest H⁺ stabler than the lowest H⁻ up to the conduction edge, in all eight cells, and in HSE06 no neutral atom was stable at any of 58 sites, as measured carriers and muons imply. A hydroxyl beside two trapped electrons, which was searched after that check, is stabler than the cell's lowest H⁺ at the edge in one of them in DD-PBE0 and HISS, and in none in r²SCAN or HSE06. With no bar set, H⁻'s filled level there (at the 50 or so sites where it stood out from the valence band) was on average 27% shallower in HSE06 than a measured state that grows with H but may be OH's, and 3 to 6% deeper in HISS and DD-PBE0. Five of hydrogen's harmonic wavenumbers in crystalline ZnO and In₂O₃ were 5.3% from measured ones in r²SCAN (root mean square, with the stretches' anharmonicity taken out), which just misses our bar of 5%. HSE06's gap of amorphous InGaZnO₄ is 21% under measured ones, and DD-PBE0's and HISS's are 8 to 9% over.", "cell": {"atoms": "In50 Ta10 O100", "side_Å": 12.8, "film's_density_g/cm³": 7.25}, "site": "cell 2, site 78, an O that was chosen at random, apart from its cell's others", "cell's_gap_eV": {"r²SCAN": 1.68, "HSE06": 2.7, "DD-PBE0": 3.35, "HISS": 3.69, "HSE06, relaxed": 2.76}, "calculated_static_permittivity_in_the_correction": 18.8, "charges": [{"charge": "+1", "starting_structures": "58, of which 10 went to another place or bonding", "hydrogen_is": "a hydroxyl", "hydrogen": [{"nearest_O_Å": 0.979, "next_O_Å": 1.72, "between_those_O_Å": 2.62, "nearest_O's_metals": "In at 2.17 Å (5 O), In at 2.18 Å (6 O), In at 2.26 Å (6 O)", "Bader_charge_e": 0.61}], "from_the_chosen_site_Å": 0.92, "film's_change": {"furthest_move": "O by 0.66 Å", "move_over_0.5_Å": "3 O", "bonds_broken": "2 In–O", "bonds_made": "1 In–O"}, "atoms_within_3.5_Å_xyz": "H 0.00 0.00 0.00; O -0.45 0.83 0.27; O 0.90 -0.94 -1.11; O 0.97 -0.31 2.28; In -2.08 0.88 -1.16; In 2.36 -0.71 0.80; In 0.82 2.49 -0.35; In -1.01 0.61 2.44; Ta -0.35 -2.37 -1.31; O -2.09 -1.38 -1.21; O -2.30 -0.78 1.58; O -0.33 -2.88 0.46; O 2.78 1.50 0.12; O 1.43 1.81 -2.35; O -1.29 2.90 -0.99; O -1.40 0.64 -3.06; In 2.56 -0.04 -2.39", "H's_wavenumbers_cm⁻¹": [3426, 1077, 764], "formation_energy_eV": {"r²SCAN": -0.55, "HSE06": -0.35, "DD-PBE0": -0.06, "HISS": 0.1}, "of_which_the_images'_correction_in_r²SCAN_eV": 0.07, "to_add_for_a_free_energy_eV": {"for its H, against 0.05 bar of H₂": {"100 °C": 0.44}}}, {"charge": "0", "searched_without": "any start from the hydroxyl beside trapped electrons, which with one electron may be a form too, and the lowest", "starting_structures": "2, of which 2 gave electrons to the conduction band", "no_form": "r²SCAN found none here, and the hybrids weren't tried."}, {"charge": "−1", "searched_as": "H⁻ on metal", "starting_structures": "45, of which 5 went to another place or bonding and 7 gave electrons to the conduction band", "hydrogen_is": "H on metal", "hydrogen": [{"nearest_O_Å": 2.197, "its_metals": "In at 1.72 Å (4 O), In at 2.07 Å (6 O), In at 2.42 Å (6 O)", "Bader_charge_e": -0.38}], "from_the_chosen_site_Å": 2.47, "film's_change": {"furthest_move": "O by 0.79 Å", "move_over_0.5_Å": "2 O", "bonds_broken": "2 In–O"}, "atoms_within_3.5_Å_xyz": "H 0.00 0.00 0.00; In 0.21 -1.23 1.19; In 0.49 -0.44 -1.96; O 0.92 1.93 0.49; O -1.33 -1.38 -1.44; In -1.18 2.12 -0.05; O -2.37 0.52 0.59; O 1.73 -1.80 -0.71; O -0.59 1.51 -2.09; O 2.14 0.85 -1.80; O -1.00 -0.57 2.77; O 2.14 -1.20 2.08; Ta 2.57 2.04 -0.34", "H's_wavenumbers_cm⁻¹": [1759, 985, 666], "highest_filled_Kohn–Sham_level_with_over_8%_on_H,_where_near_or_over_the_valence_edge_eV": {"r²SCAN": -1.48, "HSE06": -2.29, "DD-PBE0": -2.93, "HISS": -3.06, "HSE06, relaxed": -2.37}, "formation_energy_eV": {"r²SCAN": 1.41, "HSE06": 1.16, "DD-PBE0": 0.86, "HISS": 0.75, "HSE06, relaxed": 1.12}, "of_which_the_images'_correction_in_r²SCAN_eV": 0.09, "to_add_for_a_free_energy_eV": {"for its H, against 0.05 bar of H₂": {"100 °C": 0.33}}}, {"charge": "−1", "searched_as": "a hydroxyl beside two trapped electrons", "starting_structures": "91, of which 16 went to another place or bonding, 25 gave electrons to the conduction band and 7 trapped their charge elsewhere in the film", "hydrogen_is": "a hydroxyl", "hydrogen": [{"nearest_O_Å": 0.977, "next_O_Å": 2.04, "between_those_O_Å": 3.0, "nearest_O's_metals": "In at 2.20 Å (5 O), In at 2.26 Å (6 O), In at 2.37 Å (5 O)", "Bader_charge_e": 0.57}], "trapped_electrons": {"of_the_highest_filled_level": "In with 4 O has 21% (and gains 0.66 e), In with 5 O has 13% (and gains 0.35 e)", "closest_of_those_metals": "In–In at 2.82 Å, against 3.39 in the perfect film"}, "from_the_chosen_site_Å": 3.0, "film's_change": {"furthest_move": "In by 1.85 Å", "move_over_0.5_Å": "1 In and 4 O", "bonds_broken": "5 In–O and 1 Ta–O", "bonds_made": "3 In–O"}, "atoms_within_3.5_Å_xyz": "H 0.00 0.00 0.00; O -0.73 0.52 -0.38; O 1.33 -0.99 1.19; In 0.60 1.92 -1.44; O -0.31 -2.39 -0.78; O -1.70 -1.38 1.41; In -1.92 0.87 1.64; In -1.93 -0.99 -1.56; Ta 0.06 -2.34 1.31; O 1.97 1.82 0.22; O 1.14 0.20 -2.48; O -0.10 0.74 2.72; In 3.08 -0.07 0.22; In 1.08 2.37 2.18", "H's_wavenumbers_cm⁻¹": [3527, 1063, 756], "trapped_electrons'_Kohn–Sham_level_eV": {"r²SCAN": -0.21, "HSE06": -0.66, "DD-PBE0": -1.27, "HISS": -1.05}, "formation_energy_eV": {"r²SCAN": 0.79, "HSE06": 0.64, "DD-PBE0": 0.35, "HISS": 0.54}, "of_which_the_images'_correction_in_r²SCAN_eV": 0.03, "relaxed_at_+1,_in_r²SCAN_at_the_lower_cutoff": {"over_the_form_given_at_+1_eV": 0.67, "film's_furthest_atom_from_its_first_place_Å": 2.16}}], "level_(+1/−1)_from_the_conduction_edge_eV": {"r²SCAN": 0.67, "HSE06": 0.49, "DD-PBE0": 0.2, "HISS": 0.22}, "that_level_with_each_form_at_−1_eV": {"searched as H⁻ on metal": {"r²SCAN": 0.98, "HSE06": 0.75, "DD-PBE0": 0.46, "HISS": 0.33}, "searched as a hydroxyl beside two trapped electrons": {"r²SCAN": 0.67, "HSE06": 0.49, "DD-PBE0": 0.2, "HISS": 0.22}}, "stable_charge_at_the_conduction_edge,_before_any_hop": {"r²SCAN": "+1", "HSE06": "+1", "DD-PBE0": "+1", "HISS": "+1"}, "those_methods_agree_on_it": true, "notes": ["At charge +1, relaxing in HSE06 led to another structure, with a move of 0.7 Å, so that has no value.", "In the second form at −1, in r²SCAN, the highest filled level lies over the conduction edge or within 0.3 eV of it, so in a larger cell the band may take its electrons.", "In the second form at −1, relaxing in HSE06 led to another structure, with a move of 0.8 Å, so that has no value.", "In the second form at −1, the film doesn't go back once the defect is undone, but in r²SCAN stays 0.49 eV over where it began."], "note_on_the_runs": "A run of rough relaxations has up to four, with the time of all and the steps of the longest.", "run_times": ["rough r²SCAN relaxations of a search, in our DFT code, 57 runs (160 to 161 atoms): 75 to 4,479 s each on 4 vCPUs (AMD EPYC, Intel Xeon).", "relaxations with a learned potential, and not DFT, 2 runs (161 atoms): 7 to 8 s each on one shared H100.", "r²SCAN relaxation and single point, in our DFT code, 5 runs (160 to 161 atoms): 216 to 401 s each on 8 vCPUs (AMD EPYC, Intel Xeon).", "single points in HSE06, DD-PBE0, HISS, with the search for lower states, in our DFT code, 3 runs (161 atoms): 47 to 53 s each on one H100.", "HSE06 relaxation and single point, in our DFT code, 3 runs (161 atoms): 25 to 32 s each on one H100.", "r²SCAN force constants by finite differences, in our DFT code, 3 runs (161 atoms): 175 to 628 s each on 8 vCPUs (AMD EPYC, Intel Xeon).", "the molecule H₂ in each method, in our DFT code (2 atoms): 69 s on one H200.", "single points in HSE06, DD-PBE0, HISS, with the search for lower states, in our DFT code (160 atoms): 1,148 s on 16 vCPUs (Intel Xeon).", "HSE06 relaxation and single point, in our DFT code (160 atoms): 706 s on 16 vCPUs (Intel Xeon).", "single points in r²SCAN, HSE06, DD-PBE0, HISS, with the search for lower states, in our DFT code (160 atoms): 4,972 s on 32 vCPUs (Intel Xeon).", "single points in HSE06, with the search for lower states, in our DFT code (160 atoms): 41 s on one H100."]}